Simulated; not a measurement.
{"formula": "Ni6RuPt", "space_group": "P4/mmm", "property": "plasma frequency and Fermi velocity", "method": {"name": "r²SCAN", "program": "The DFT code and BoltzTraP2 26.3.1", "known_error": "In our tests on 28 metals, its plasma frequencies missed the measured ones by 13% in the median and were mostly too high, most of all in the magnets Fe and FeSn, at 1.7 and 2.6 times the measured."}, "notes": ["BoltzTraP2 interpolated the bands from 3598 irreducible k-points. The sums over the Fermi surface are at 300 K, without spin–orbit coupling. The plasma frequency is Drude's, unscreened. All electrons are taken to have one mean free path λ, which isn't calculated. Correlations that make electrons heavier are left out.", "These are the figures of the magnetic order that is given, and can change much with that order.", "The remaining notes are on the crystal's structure and ground state.", "The magnetic orders were compared without spin–orbit coupling, which is strong on Ru, and can change which is lowest.", "r²SCAN can give a metal moments that are too large, or that the real one lacks, and can choose the wrong order."], "structure": {"cell": {"a": 3.619, "c": 7.19}, "sites": [["Ni", "1a", 0, 0, 0], ["Ni", "1b", 0, 0, 0.5], ["Ni", "4i", 0, 0.5, 0.2451], ["Ru", "1c", 0.5, 0.5, 0], ["Pt", "1d", 0.5, 0.5, 0.5]], "relaxed_in": "r²SCAN", "starting_structure": "a calculated one from the Alexandria database"}, "values": {"plasma_frequency_eV": 5.67, "rms_fermi_velocity_1e5_m_per_s": 3.8, "resistivity_times_mean_free_path_1e-16_ohm_m2": 7.8, "lowest_plasma_frequency_eV": 5.65, "highest_plasma_frequency_eV": 5.68, "resistivity_times_mean_free_path_along_best_axis_1e-16_ohm_m2": 7.64, "resistivity_times_mean_free_path_along_worst_axis_1e-16_ohm_m2": 8.14, "spin_polarisation_of_current_percent": 50}, "ground_state": {"method": "r²SCAN", "program": "dft", "energy_above_hull_meV_per_atom": 57, "magnetic_order": "ferromagnetic"}, "notes_on_the_results": {"notes": ["The plasma frequency is 5.68 eV in the ab plane and 5.65 along c, with a root mean square of 5.67.", "The resistivity times λ is 7.64 × 10⁻¹⁶ Ω m² in the ab plane and 8.14 along c, with a harmonic mean of 7.80.", "The mean plasma frequency is 4.92 eV for the majority spin and 2.82 eV for the minority spin, which add in squares. In these sums the two spins have 0.22 and 0.78 states per eV and atom, with root-mean-square velocities of 6.97 and 2.15 × 10⁵ m/s. With one relaxation time, the current's spin polarisation is 50%, in favour of the majority spin."]}, "run_times": {"this_property": ["r²SCAN single point with band energies, 19 runs (8 atoms, 968 k-points, spin-polarised): from 12 s (bands at 90 k-points) to 29 s (bands at 320 k-points) on 16 vCPUs, summing to 6.5 min.", "BoltzTraP2, band interpolation and Boltzmann transport, 4 runs (8 atoms, 20 bands): from 27 s (90 irreducible k-points) to 59 s (500 irreducible k-points) on 4 vCPUs (AMD EPYC), summing to 2.7 min.", "BoltzTraP2, band interpolation and Boltzmann transport (8 atoms, 20 bands, 3,598 irreducible k-points): 98 s on 32 vCPUs (AMD EPYC).", "Together these used 2.8 vCPU-hours."]}}